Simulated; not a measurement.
{"formula": "C21H15BiO6", "space_group": "R3", "property": "Bader charges", "method": {"name": "r²SCAN+rVV10, with Bader's analysis of the density", "program": "our DFT code", "known_error": "In our tests on over 100 crystals, our DFT code's and VASP's mean charges of an element differed by 0.01 e in the median, and by about 0.3 e at most, in perchlorates, where our DFT code's match a calculation with all the electrons."}, "notes": ["Sites are numbered by element in the order of the structure's list, and are given only where an element's atoms differ by 0.05 e or more.", "A Bader charge is not an oxidation state: in a salt it's usually smaller, and in an alloy it also counts how the atoms share the space.", "Our own script averages the atoms' charges, and gives any maximum of the density on a bond between two like atoms of a non-metal or metalloid to those atoms.", "The values leave out spin–orbit coupling.", "The remaining notes are on the crystal's structure and ground state.", "In a crystal of molecules, the gap in r²SCAN+rVV10 was typically 35 to 45% narrower than by G₀W₀ in our tests."], "structure": {"cell": {"a": 19.315, "c": 3.913}, "sites": [["H", "9b", 0.0129, 0.3964, -0.0032], ["H", "9b", 0.0436, 0.7886, 0.7795], ["H", "9b", 0.1138, 0.5383, 0.1072], ["H", "9b", 0.099, 0.705, 1], ["H", "9b", 0.1332, 0.4588, 0.5508], ["C", "9b", 0.0332, 0.5617, 0.3946], ["C", "9b", 0.0537, 0.5133, 0.2072], ["C", "9b", 0.1036, 0.3365, 0.4781], ["C", "9b", 0.1357, 0.7583, 0.8505], ["C", "9b", 0.1505, 0.0845, 0.2567], ["C", "9b", 0.1501, 0.4139, 0.5983], ["C", "9b", 0.2152, 0.7805, 0.7844], ["Bi", "3a", 0, 0, 0.5549], ["O", "9b", 0.0947, 0.0156, 0.1479], ["O", "9b", 0.1348, 0.1198, 0.487]], "relaxed_in": "r²SCAN+rVV10", "starting_structure": "a measured one from the Crystallography Open Database"}, "values": {"mean_charges_e": {"H": 0.07, "C": 0.21, "Bi": 2.03, "O": -1.24}, "charges_of_unlike_sites_e": {"C1": -0.03, "C2": -0.04, "C3": -0.03, "C4": -0.03, "C5": 1.62, "C6": -0.04, "C7": 0.0}, "mean_basin_volumes_Å3": {"H": 6.4, "C": 10.0, "Bi": 18.4, "O": 15.5}}, "ground_state": {"method": "r²SCAN+rVV10", "program": "our DFT code", "energy_above_hull_meV_per_atom": 173, "magnetic_order": "none"}, "notes_on_the_results": {"notes": ["The remaining notes are on the crystal's structure and ground state.", "Its volume ends 7% smaller than in the measured structure from which it began. The calculation leaves out thermal and zero-point expansion."]}, "run_times": {"this_property": ["Our DFT code, r²SCAN+rVV10 single point with Bader charges (43 atoms, 108 k-points): 33 s on 16 vCPUs (AMD EPYC)."]}}